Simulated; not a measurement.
{"formula": "CuMg30MnO32", "space_group": "P4/mmm", "property": "band gap and magnetic moments under pressure", "method": {"name": "r²SCAN+U (U = 1.7 eV on Mn), from cells of slightly less and more volume with the shape and atoms relaxed, at 0 K", "program": "dft", "known_error": "In our tests of r²SCAN on nine mostly stiff crystals without moments, the gap's dE/d ln V was on average 1.0 eV from the measured one and its dE/dP 7 meV per GPa, though a soft crystal's error per GPa can be many times that, and those tests say nothing of a magnet's slopes."}, "notes": ["The remaining notes are on the crystal's structure and ground state.", "r²SCAN binds monovalent Cu in oxides too weakly against divalent Cu and the metal, by about 0.1 eV for each Cu atom in our test against measurement. So it makes Cu₂O unstable against CuO and Cu, though the real one is stable.", "r²SCAN+U can choose the wrong magnetic order, or give one to a crystal that really has none."], "caution": "The crystal's structure or ground state is in some doubt; see the notes after the results.", "values": {"gap_slope_with_pressure_meV_per_GPa": -6.3, "gap_slope_with_log_volume_eV": 1.05, "least_direct_gap_slope_with_log_volume_eV": null, "log_moment_slope_with_log_volume": 0.21, "hydrostatic_bulk_modulus_GPa": 167}, "structure": {"cell": {"a": 8.444, "c": 8.39}, "sites": [["Cu", "1a", 0, 0, 0], ["Mg", "1c", 0.5, 0.5, 0], ["Mg", "1d", 0.5, 0.5, 0.5], ["Mg", "2e", 0, 0.5, 0.5], ["Mg", "2f", 0, 0.5, 0], ["Mg", "4j", 0.2493, 0.2493, 0], ["Mg", "4k", 0.2509, 0.2509, 0.5], ["Mg", "8s", 0.2516, 0, 0.2473], ["Mg", "8t", 0.2501, 0.5, 0.2495], ["Mn", "1b", 0, 0, 0.5], ["O", "2g", 0, 0, 0.2436], ["O", "2h", 0.5, 0.5, 0.2503], ["O", "4i", 0, 0.5, 0.2507], ["O", "4l", 0.2578, 0, 0], ["O", "4m", 0.2539, 0, 0.5], ["O", "4n", 0.2509, 0.5, 0], ["O", "4o", 0.2505, 0.5, 0.5], ["O", "8r", 0.2494, 0.2494, 0.2502]], "relaxed_in": "r²SCAN+U (U = 1.7 eV on Mn)", "starting_structure": "a calculated one from the Materials Project"}, "ground_state": {"method": "r²SCAN+U", "program": "dft", "energy_above_hull_meV_per_atom": 17, "band_gap_eV": 0.61, "magnetic_order": "ferrimagnetic", "kind_of_order_is_decided_in_this_method": false}, "notes_on_the_results": {"notes": ["With 2% less and more volume (steps of 0.02 in ln V), and the shape and atoms relaxed, in the same magnetic order, the pressure changes by +3.48 and −3.20 GPa, which is a bulk modulus of 167 GPa. Each 1% of volume changes a by 0.34% and c by 0.32%.", "The r²SCAN+U gap changes by −22 meV when squeezed and by +20 meV when stretched, so dE/d ln V is 1.05 eV and dE/dP is −6.3 meV per GPa.", "The least direct gap is given no slope, since the cell folds the bands of a smaller one.", "The integral of the spin density's size, which is 0.09 μB per atom, changes by −0.43% when squeezed and by +0.41% when stretched, so d ln m/d ln V is 0.21. The net moment doesn't change.", "The remaining notes are on the crystal's structure and ground state.", "The magnetic order is undecided, since the lowest states are too close to rank with confidence.", "The crystal has moments on Cu, which has no U, and in our tests on such compounds the gap in r²SCAN+U was typically a third of HSE06's."]}, "run_times": {"this_property": ["r²SCAN+U relaxation in a fixed cell, 5 runs (64 atoms, 5×5×5 k-mesh, spin-polarised): from 60 s (1 step) to 2.9 min (4 steps) on 16 vCPUs (Intel Xeon), summing to 9.4 min.", "r²SCAN+U single point with band energies, 3 runs (64 atoms, 5×5×5 k-mesh, bands at 28 k-points, spin-polarised): 81 to 96 s each on 16 vCPUs (Intel Xeon), summing to 4.5 min.", "Together these used 3.7 vCPU-hours."]}}